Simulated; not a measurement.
{"formula": "Li3CeS3", "space_group": "R-3", "property": "magnetic ordering temperature, exchange couplings and magnons", "method": {"name": "r²SCAN fit to collinear orders' energies, with a classical Monte Carlo", "program": "The DFT code and UppASD 6.0.2", "known_error": "Our tests had too few crystals with such spins to give its error."}, "notes": ["These values belong to the calculated collinear order, which may well not be the real one, and another order would have others.", "The couplings are from the energies of collinear orders, with the relaxed crystal held. 13 runs were made, in cells of up to 28 atoms. The k-meshes have 32 to 64 points.", "The Curie–Weiss temperature is much rougher than an ordering temperature, and can have the wrong sign where couplings compete.", "With the same couplings, quantum spins S would have mean-field and Curie–Weiss temperatures (S + 1)/S times as large as these classical ones.", "The remaining notes are on the crystal's structure and ground state.", "r²SCAN leaves the 4f electron of trivalent Ce at the Fermi level, which can make an insulator a metal. A partly filled 4f shell has several states in r²SCAN, and a calculation can end in one that is up to 0.1 eV per atom above the lowest.", "r²SCAN can choose the wrong magnetic order, or give one to a crystal that really has none."], "caution": "Some of these results are doubtful; see the notes after them.", "values": {"curie_temperature_K": null}, "structure": {"cell": {"a": 7.117, "c": 19.941}, "sites": [["Li", "18f", 0.0102, 0.3076, 0.1234], ["Ce", "6c", 0, 0, 0.3335], ["S", "18f", 0.0038, 0.3625, 0.9136]], "relaxed_in": "r²SCAN", "starting_structure": "a calculated one from the Alexandria database"}, "ground_state": {"method": "r²SCAN", "program": "dft", "energy_above_hull_meV_per_atom": 29, "magnetic_order": "ferromagnetic", "kind_of_order_is_decided_in_this_method": false}, "notes_on_the_results": {"notes": ["Those differ slightly, which adds to the error of any difference between the runs, and can by itself fail a check.", "The fit is too poor for any of the figures below to be given as a value. Such a misfit comes from couplings of more than two spins, from orbitals that are filled differently in different orders, or from longer couplings than could be fitted.", "They are fitted to E = −Σ J e·e over pairs of unit vectors, so a positive J favours parallel spins. There are 6 couplings, out to 8.2 Å, which take in those of longer bonds. Of the couplings, 5 are too small to tell from none, and taken as none. The fit misses the energies by 71 meV per spin, where those energies span 230 meV per spin. The spins are Ce 1.0 μB, by the orders' net moments. Spin–orbit coupling is left out, and the functional describes the f moments of Ce badly, so what follows may be far from the truth.", "The chief couplings in meV, each with the first atom's number of such neighbours: Ce–Ce −4.61 (6 at 7.81 Å).", "All of one atom's couplings add up to: Ce −27.6 meV.", "Cooled in UppASD, the model ends in a spiral or canted state, 28 meV per spin below this order. In that state the Ce–Ce pairs at 7.81 Å that are parallel in this order have a mean cosine of −1.00. The gain is under twice what the fit misses its own energies by, so it doesn't show which state is really lower.", "In a classical Monte Carlo (UppASD) the cooled state orders at 77 K, against 107 K in mean field. That state isn't the collinear order that was calculated. The Curie–Weiss temperature is −107 K for these classical spins.", "The remaining notes are on the crystal's structure and ground state.", "The magnetic order is undecided, since the lowest states are too close to rank with confidence.", "Beside the open 4f shell of trivalent Ce, the gap in r²SCAN usually opens at the 4f levels, and one of this size was typically a third of HSE06's in our tests."]}, "run_times": {"this_property": ["r²SCAN single point (14 atoms, 4×4×4 k-mesh, spin-polarised): 34 s on 4 vCPUs (Intel Xeon).", "r²SCAN single point, 8 runs (28 atoms, spin-polarised): from 9 s to 46 s (both of those: 32 k-points) on 16 vCPUs, summing to 2.5 min.", "r²SCAN single point, 3 runs (28 atoms, 32 k-points, spin-polarised): 18 s to 8.2 min each on 16 vCPUs, summing to 8.9 min.", "r²SCAN single point (14 atoms, 4×4×4 k-mesh, spin-polarised): 93 s on 4 vCPUs (Intel Xeon).", "r²SCAN single point, with its SCF unconverged (28 atoms, 32 k-points, spin-polarised): 66 s on 16 vCPUs (AMD EPYC).", "UppASD, classical Heisenberg Monte Carlo temperature scan with the model's ground state (2 spins and 6 couplings per cell, supercells of some thousands of spins): 20 s on 16 vCPUs (Intel Xeon).", "Together these used 3.6 vCPU-hours."]}}